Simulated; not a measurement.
{"formula": "La2Cu3InSn4", "space_group": "P-4m2", "property": "orbital make-up of the electronic states", "method": {"name": "r²SCAN, with Löwdin's projections of the states", "program": "our DFT code", "known_error": "In our tests on 61 crystals, our DFT code and VASP agreed within 0.05 eV on a centre and 1 point on a share nine times in ten, but another choice of orbitals often changes a share by 10 to 60% of itself, and typically moves a centre by 0.1 eV, or by 0.3 for an early metal's d and 0.7 for a metal's p."}, "notes": ["Our DFT code projects the states on free atoms' orbitals, made orthogonal by Löwdin's method, and our own script averages over energy, so counts and shares are approximate.", "A shell's centre is the mean energy of the middle 80% of its filled states, over all its element's atoms, and its marks are the means around their 10% and 90% points. Its count includes its share of the bonds, so a formally empty shell has one too.", "Energies are from the Fermi level, and states are counted down to −12 eV, or −17 for La 5d, In 5s, In 5p, Sn 5s and Sn 5p. A shell may have gaps between its marks, so its centre is a mean and needn't be a level. Weight in a distant band can pull a mark far out, and the centre too.", "Densities of states are of both spins, and are converged to about 5%, except beside narrow peaks and in dips. Those at the Fermi level are averaged over about 0.1 eV, so beside a steep edge they take in its tail.", "The rest of the states lies in shells that aren't named, such as most elements' outer s, or in no orbital, as between the atoms. Most metals' empty p shells aren't projected on, so their neighbours' counts and shares take in part of that weight.", "The d shell of La is wide enough to take in part of the neighbours' states, so its weight in the filled states and at the Fermi level can be too high.", "The f shell of La is empty in the free atom, so its count is mixed in from other states, and its weight in the filled states and at the Fermi level depends much on the projection.", "These states are calculated without spin–orbit coupling, which would split In 5p and Sn 5p."], "structure": {"cell": {"a": 4.527, "c": 11.189}, "sites": [["La", "2g", 0, 0.5, 0.2589], ["Cu", "1a", 0, 0, 0], ["Cu", "2g", 0, 0.5, 0.6247], ["In", "1b", 0.5, 0.5, 0], ["Sn", "1c", 0.5, 0.5, 0.5], ["Sn", "1d", 0, 0, 0.5], ["Sn", "2g", 0, 0.5, 0.8499]], "relaxed_in": "r²SCAN", "starting_structure": "a calculated one from the Alexandria database"}, "values": {"filled_shells": {"La 5d": {"electrons_per_atom": 2.2, "centre_eV": -2.65, "lower_mark_eV": -7.3, "upper_mark_eV": -0.6}, "La 4f": {"electrons_per_atom": 0.2, "centre_eV": -1.65, "lower_mark_eV": -4.7, "upper_mark_eV": -0.3}, "Cu 3d": {"electrons_per_atom": 9.7, "centre_eV": -3.51, "lower_mark_eV": -4.2, "upper_mark_eV": -2.6}, "In 5s": {"electrons_per_atom": 1.0, "centre_eV": -7.04, "lower_mark_eV": -9.9, "upper_mark_eV": -3.1}, "In 5p": {"electrons_per_atom": 2.1, "centre_eV": -4.31, "lower_mark_eV": -8.6, "upper_mark_eV": -1.5}, "Sn 5s": {"electrons_per_atom": 1.4, "centre_eV": -7.95, "lower_mark_eV": -10.1, "upper_mark_eV": -3.1}, "Sn 5p": {"electrons_per_atom": 3.0, "centre_eV": -3.23, "lower_mark_eV": -6.6, "upper_mark_eV": -1.0}}, "states_at_the_fermi_level_per_eV_per_atom": 0.16, "mean_states_per_eV_per_atom_in_ranges_from_the_fermi_level": {"−1.5 to 0 eV": 0.34, "−0.3 to 0 eV": 0.15, "0 to 0.3 eV": 0.29, "0 to 1.5 eV": 0.85}, "shares_at_the_fermi_level_percent": {"Sn 5p": 39, "La 5d": 28, "La 4f": 9, "Cu 3d": 8, "Sn 5s": 4, "In 5p": 2, "In 5s": 2, "the rest": 7}, "states_at_the_fermi_level_per_eV_per_atom_of_its_element": {"La 5d": 0.22, "La 4f": 0.076, "Cu 3d": 0.045, "In 5s": 0.031, "In 5p": 0.039, "Sn 5s": 0.018, "Sn 5p": 0.16}}, "ground_state": {"method": "r²SCAN", "program": "our DFT code", "energy_above_hull_meV_per_atom": 35, "magnetic_order": "none"}, "notes_on_the_results": {"notes": ["Within 1.5 eV of the Fermi level the density of states, per eV and atom and averaged over about 0.1 eV, is highest (3.80) at the upper end of that range. Within 1.5 eV of the Fermi level it is lowest (0.10) at −0.05 eV."]}, "run_times": {"this_property": ["Our DFT code, r²SCAN single point with density of states (10 atoms, 256 k-points, 1,350-point k-mesh for the density of states): 54 s on 16 vCPUs (Intel Xeon)."]}}